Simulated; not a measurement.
{"formula": "VRhP", "space_group": "Pnma", "property": "band gap and magnetic moments under pressure", "method": {"name": "r²SCAN, from cells of slightly less and more volume with the shape and atoms relaxed, at 0 K", "program": "dft", "known_error": "In our tests of r²SCAN on nine mostly stiff crystals without moments, the gap's dE/d ln V was on average 1.0 eV from the measured one and its dE/dP 7 meV per GPa, though a soft crystal's error per GPa can be many times that, and those tests say nothing of a magnet's slopes."}, "notes": ["The remaining notes are on the crystal's structure and ground state.", "r²SCAN can choose the wrong magnetic order, or give one to a crystal that really has none."], "caution": "Some of these results are doubtful; see the notes after them.", "structure": {"cell": {"a": 6.113, "b": 3.723, "c": 6.997}, "sites": [["V", "4c", 0.0283, 0.25, 0.1699], ["Rh", "4c", 0.1456, 0.25, 0.5655], ["P", "4c", 0.257, 0.25, 0.8771]], "relaxed_in": "r²SCAN", "starting_structure": "a calculated one, made by putting other elements into a structure from the Materials Project or the Crystallography Open Database and relaxing it with the learned potential PET-OMat"}, "values": {"gap_slope_with_pressure_meV_per_GPa": -1.3, "gap_slope_with_log_volume_eV": 0.27, "least_direct_gap_slope_with_log_volume_eV": null, "log_moment_slope_with_log_volume": 1.87, "hydrostatic_bulk_modulus_GPa": 200}, "ground_state": {"method": "r²SCAN", "program": "dft", "energy_above_hull_meV_per_atom": 0, "band_gap_eV": 0.18, "magnetic_order": "antiferromagnetic"}, "notes_on_the_results": {"notes": ["With 1% less and more volume (steps of 0.01 in ln V), and the shape and atoms relaxed, in the same magnetic order, the pressure changes by +2.05 and −1.95 GPa, which is a bulk modulus of 200 GPa. Each 1% of volume changes a by 0.41%, b by 0.33% and c by 0.27%.", "The r²SCAN gap changes by −3 meV when squeezed and by +3 meV when stretched, so dE/d ln V is 0.27 eV and dE/dP is −1.3 meV per GPa.", "The least direct gap changes by +2 meV when squeezed and by −7 meV when stretched. Those make no single slope. The squeezed side alone gives a dE/d ln V of −0.23 eV and the stretched side −0.67, and neither counts as a result.", "The integral of the spin density's size, which is 0.72 μB per atom, changes by −1.89% when squeezed and by +1.85% when stretched, so d ln m/d ln V is 1.87.", "A slope of under 1 eV in the volume is within the method's error, so even its sign is unsure.", "The remaining notes are on the crystal's structure and ground state.", "Calculated moments can open a gap as narrow as this crystal's in one that is really a metal, as r²SCAN's do in TaSe₂, though a real gap may also be wider."]}, "run_times": {"this_property": ["r²SCAN relaxation in a fixed cell, 6 runs (12 atoms, 240 k-points, spin-polarised): from 14 s (1 step) to 36 s (4 steps) on 16 vCPUs (AMD EPYC), summing to 2.5 min.", "r²SCAN single point with band energies, 3 runs (12 atoms, 240 k-points, spin-polarised): from 26 s (bands at 163 k-points) to 31 s (bands at 173 k-points) on 16 vCPUs (AMD EPYC), summing to 87 s.", "Together these used 64 vCPU-minutes."]}}